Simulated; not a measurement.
{"formula": "V4O7F5", "space_group": "P1", "property": "electric field gradients and quadrupole couplings", "method": {"name": "r²SCAN+U (U = 1 eV on V)", "program": "dft", "known_error": "In our tests on 74 crystals, none a known magnet or with a U, 83 quadrupole couplings lay typically 10% from the measured ones, but small ones can be far off, and in four salts with nearly degenerate d orbitals Fe's Mössbauer splittings were mostly 1.6 to 3 times too large."}, "notes": ["The gradients are for atoms at rest. Vzz is the tensor's principal value of largest size. A coupling is the size of eQVzz/h, for the isotope's tabulated quadrupole moment Q (Stone, IAEA, INDC(NDS)-0833, 2021). A site's number counts its element's sites in the structure's order.", "The gradients are those of the magnetic state, whose order, uneven filling of the orbitals or slight distortion can give a site a gradient or an asymmetry that the structure's symmetry forbids. Where it makes a site's atoms differ, the largest is given. An NQR line leaves out the hyperfine field of that order, which would split it.", "The remaining notes are on the crystal's structure and ground state.", "r²SCAN+U can choose the wrong magnetic order, or give one to a crystal that really has none.", "A U can give moments to a compound with one d electron that really has none, as it does the metal SrVO₃, and VO₂, whose ions really pair."], "caution": "Some of these results are doubtful; see the notes after them.", "values": {"sites": {"V1": {"Vzz_1e21_V_per_m2": 2.52, "asymmetry": 0.86, "Vzz_axis": "at 88° to its shortest bond (to O)", "isotope": "51V", "quadrupole_coupling_size_MHz": 3.16, "highest_NQR_line_MHz": 0.625}, "V2": {"Vzz_1e21_V_per_m2": -4.71, "asymmetry": 0.12, "Vzz_axis": "at 15° to its shortest bond (to O)", "isotope": "51V", "quadrupole_coupling_size_MHz": 5.92, "highest_NQR_line_MHz": 1.27}, "V3": {"Vzz_1e21_V_per_m2": -7.48, "asymmetry": 0.86, "Vzz_axis": "at 42° to its shortest bond (to O)", "isotope": "51V", "quadrupole_coupling_size_MHz": 9.4, "highest_NQR_line_MHz": 1.86}, "V4": {"Vzz_1e21_V_per_m2": -5.71, "asymmetry": 0.08, "Vzz_axis": "at 13° to its shortest bond (to O)", "isotope": "51V", "quadrupole_coupling_size_MHz": 7.18, "highest_NQR_line_MHz": 1.54}, "O1": {"Vzz_1e21_V_per_m2": -4.32, "asymmetry": 0.59, "isotope": "17O", "quadrupole_coupling_size_MHz": 2.67, "highest_NQR_line_MHz": 0.757}, "O2": {"Vzz_1e21_V_per_m2": -3.86, "asymmetry": 0.54, "isotope": "17O", "quadrupole_coupling_size_MHz": 2.39, "highest_NQR_line_MHz": 0.682}, "O3": {"Vzz_1e21_V_per_m2": 1.83, "asymmetry": 0.92, "isotope": "17O", "quadrupole_coupling_size_MHz": 1.13, "highest_NQR_line_MHz": 0.304}, "O4": {"Vzz_1e21_V_per_m2": 0.9, "asymmetry": 0.9, "isotope": "17O", "quadrupole_coupling_size_MHz": 0.56, "highest_NQR_line_MHz": 0.151}, "O5": {"Vzz_1e21_V_per_m2": -4.66, "asymmetry": 0.53, "isotope": "17O", "quadrupole_coupling_size_MHz": 2.88, "highest_NQR_line_MHz": 0.824}, "O6": {"Vzz_1e21_V_per_m2": -4.37, "asymmetry": 0.51, "isotope": "17O", "quadrupole_coupling_size_MHz": 2.7, "highest_NQR_line_MHz": 0.775}, "O7": {"Vzz_1e21_V_per_m2": -3.12, "asymmetry": 0.34, "isotope": "17O", "quadrupole_coupling_size_MHz": 1.93, "highest_NQR_line_MHz": 0.566}, "F1": {"Vzz_1e21_V_per_m2": 11.0, "asymmetry": 0.22}, "F2": {"Vzz_1e21_V_per_m2": 12.0, "asymmetry": 0.31}, "F3": {"Vzz_1e21_V_per_m2": 12.6, "asymmetry": 0.1}, "F4": {"Vzz_1e21_V_per_m2": 12.3, "asymmetry": 0.26}, "F5": {"Vzz_1e21_V_per_m2": 11.9, "asymmetry": 0.29}}}, "structure": {"cell": {"a": 5.079, "b": 5.246, "c": 7.289, "alpha": 93.12, "beta": 90.36, "gamma": 90.22}, "sites": [["V", "1a", 0, 0, 0], ["V", "1a", 0.0077, 0.9885, 0.5118], ["V", "1a", 0.4973, 0.4892, 0.0225], ["V", "1a", 0.5709, 0.4863, 0.5179], ["O", "1a", 0.3317, 0.2329, 0.9554], ["O", "1a", 0.4446, 0.5233, 0.2411], ["O", "1a", 0.6259, 0.5128, 0.7363], ["O", "1a", 0.7475, 0.82, 0.0307], ["O", "1a", 0.7523, 0.2323, 0.4483], ["O", "1a", 0.8264, 0.7333, 0.4496], ["O", "1a", 0.9591, 0.0202, 0.735], ["F", "1a", 0.1313, 0.0226, 0.2479], ["F", "1a", 0.2453, 0.3274, 0.5328], ["F", "1a", 0.2484, 0.7254, 0.9413], ["F", "1a", 0.3337, 0.8272, 0.5324], ["F", "1a", 0.8326, 0.3308, 0.0443]], "relaxed_in": "r²SCAN+U (U = 1 eV on V)", "starting_structure": "a calculated one from the Materials Project"}, "ground_state": {"method": "r²SCAN+U", "program": "dft", "energy_above_hull_meV_per_atom": 17, "magnetic_order": "antiferromagnetic"}, "notes_on_the_results": {"notes": ["By Löwdin's projections, V2's d orbitals hold 3.10 electrons, and dxy + dx²−y² − (dxz + dyz)/2 − dz² is −0.16, with z along the axis of Vzz; V3's d orbitals hold 3.14 electrons, and dxy + dx²−y² − (dxz + dyz)/2 − dz² is −0.29, with z along the axis of Vzz; V4's d orbitals hold 3.12 electrons, and dxy + dx²−y² − (dxz + dyz)/2 − dz² is −0.24, with z along the axis of Vzz. These counts move charge from anions to cations, so they compare only between sites with like neighbours, and to about 0.03 electron. A positive imbalance makes Vzz more positive, but uneven p orbitals, which aren't counted, often outweigh it.", "Where the asymmetry is near 1, Vzz's sign and axis say little.", "The remaining notes are on the crystal's structure and ground state.", "Another structure of this formula, one from the Materials Project in space group P1 too but with its atoms arranged differently, lies 6 meV per atom below the crystal.", "The electrons with a U may settle in several states, and this is the lowest that a search found in this cell."]}, "run_times": {"this_property": ["r²SCAN+U single point with electric field gradients (32 atoms, 96 k-points, spin-polarised): 40 s on 16 vCPUs (AMD EPYC).", "r²SCAN+U single point (32 atoms, 96 k-points, spin-polarised): 2.1 min on 16 vCPUs (Intel Xeon).", "Together these used 44 vCPU-minutes."]}}